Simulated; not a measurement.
{"formula": "GaSe2", "space_group": "P1", "property": "point defect", "of": {"defect": "Se vacancy", "site": ["Se", "1a", 0.4973, 0.8919, 0.2387]}, "method": {"name": "DD-RSH-CAM supercell at one k-point, with the atoms held where r²SCAN+rVV10 left them after a search in PBEsol, and corrected for its size", "program": "VASP 6.6.1, with our DFT code for the band gap and the permittivities, and pydefect 0.10.1 for the correction", "known_error": "Seven anion vacancies' levels were 0.2 eV from measured ones on average."}, "notes": ["Charges from +2 to −2 were calculated, in a supercell of 48 atoms whose images lie 10.6 Å apart. There, at one mean-value k-point, away from Γ, VASP relaxed 16 defect structures with PBEsol, and then, with r²SCAN+rVV10, the best at each charge that the defect held. A relaxation stops, often at its first step in the second functional, once it is predicted to gain under 4 meV more in the first or 8 meV in the second, and that gain is counted. One that runs out of steps may have up to 50 meV left. The size correction (after Kumagai and Oba) uses a static permittivity of 8.3 to 17.6 by axis. Of three sites it is on the one that is lowest at a charge of 0, by 0.09 and 1.57 eV in PBEsol. Its other charges were started only there, and on another site its levels may differ. Of the four sites that Se has, only three were calculated."], "caution": "Some of these results are doubtful; see the notes after them.", "structure": {"cell": {"a": 3.849, "b": 6.041, "c": 6.901, "alpha": 69.54, "beta": 87.06, "gamma": 81.91}, "sites": [["Ga", "1a", 0, 0, 0], ["Ga", "1a", 0.324, 0.582, 0.739], ["Se", "1a", 0.1234, 0.9949, 0.6667], ["Se", "1a", 0.4014, 0.4863, 0.4292], ["Se", "1a", 0.4973, 0.8919, 0.2387], ["Se", "1a", 0.8427, 0.4184, 0.9709]], "relaxed_in": "r²SCAN+rVV10", "starting_structure": "a calculated one from the Alexandria database"}, "values": {"host_band_gap_eV": 1.8, "stable_charges": [0, -1], "transition_levels": [{"charges": "0/-1", "above_valence_band_eV": 1.32, "below_conduction_band_eV": 0.48}]}, "ground_state": {"method": "r²SCAN+rVV10", "program": "our DFT code", "energy_above_hull_meV_per_atom": 82, "magnetic_order": "none"}, "notes_on_the_results": {"notes": ["From another starting structure this defect rearranged the whole cell, so a lower form exists, its energies are upper limits, and its levels may be wrong.", "VASP then ran DD-RSH-CAM on three of the defect's structures and on the perfect cell, with the atoms held. Those are the states that were stable in r²SCAN or might become so, and the hybrid hasn't tested any other charge. The valence-band top is the perfect cell's highest level, moved by r²SCAN's step from its k-point to the true top, and the gap of 1.8 eV is DD-RSH-CAM's by our DFT code. DD-RSH-CAM's share of exact exchange falls from 100% at short range to 12% at long range, which is the inverse of the crystal's electronic permittivity, and is half way between at 0.4 Å.", "As the Fermi level rises through the gap, the defect's charge goes from 0 to −1. (0/−1) lies 1.32 eV above the valence-band top and 0.48 eV below the conduction-band bottom. No positive state was found to be stable in the gap.", "Counting from the valence-band top, the study from r²SCAN+rVV10's energies, in HSE06's gap of 1.6 eV, has (0/−1) at 1.02 eV; (−1/−2) at 1.54 eV. That puts (0/−1) 0.58 eV and (−1/−2) 0.06 eV below HSE06's conduction-band bottom.", "At a charge of 0, one Se atom nearby moves 1.7 Å, to lie between two empty sites, and then has 3 Ga at 2.44 to 2.62 Å. At a charge of −1, with one unpaired electron and 45% of the atoms' spin on one Ga, one Se atom nearby moves 2.0 Å, into the empty site (so that the vacancy is then on that atom's site), and then has 2 Ga at 2.38 to 2.42 Å.", "At a charge of −1 the vacancy has moved from the site that is named to a neighbouring one, which may be of another kind. Only the nearest neighbours are listed, so longer bonds may be left out.", "The remark that a lower form exists rests on a run at a charge of +3, beyond the charges that were calculated here. So a further charge may be stable, but that doesn't show a lower form at any of these.", "The remaining notes are on the crystal's structure and ground state.", "At its size, the gap in r²SCAN+rVV10 is typically 20 to 40% too narrow, by our tests, and can be under half the real one."]}, "run_times": {"this_property": ["Our DFT code, r²SCAN DFPT permittivity and Born charges with their ground state (6 atoms, 160 k-points, 576-point k-mesh for the density and further k-points of its own for the field's response): 2.2 min on 16 vCPUs (AMD EPYC).", "Our DFT code, RPA@r²SCAN dielectric matrix at one q-point with its ground state (6 atoms, 4 k-points, 1,336 empty bands, 150 eV screening cutoff): 67 s on 16 vCPUs (Intel Xeon).", "Our DFT code, DD-RSH-CAM single point (6 atoms, 112 k-points): 3.4 min on 16 vCPUs (Intel Xeon).", "Our DFT code, DD-RSH-CAM's screened stand-in single point with band energies (6 atoms, 112 k-points, bands at 4 k-points): 95 s on 16 vCPUs (AMD EPYC).", "Our DFT code, r²SCAN single point, 2 runs (6 atoms): 13 s (72 k-points) and 30 s (280 k-points) on 4 vCPUs (AMD EPYC).", "Our DFT code, r²SCAN single point with band energies, 3 runs (6 atoms, 72 k-points): from 17 s (bands at 75 k-points) to 27 s (bands at 216 k-points) on 4 vCPUs (AMD EPYC), summing to 66 s.", "Our DFT code, HSE06 single point with band energies (6 atoms, 112 k-points, bands at 4 k-points): 2.2 min on 16 vCPUs (AMD EPYC).", "Our DFT code, r²SCAN single point with band energies (6 atoms, 144 k-points, bands at 4 k-points): 24 s on 4 vCPUs (Intel Xeon).", "Our DFT code, r²SCAN DFPT Γ-point phonons, permittivity and Born charges with their ground state (6 atoms, 160 k-points, 576-point k-mesh for the density and further k-points of its own for the field's response): 1.9 min on 16 vCPUs (AMD EPYC).", "pydefect, finite-size charge corrections, 15 runs: 2 to 3 s each on 4 vCPUs (AMD EPYC), summing to 41 s.", "Its runs, timed or not, include those on the perfect crystal, and the semilocal search for the defect's structures."]}}